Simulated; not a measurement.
{"formula": "Ta4Co5Sb5", "space_group": "I-4", "property": "spin–orbit splittings at the band edges", "method": {"name": "r²SCAN with spin–orbit coupling", "program": "dft", "known_error": "In our tests on 11 semiconductors with no atom heavier than tellurium, r²SCAN's split-off energies were typically 5% under the measured ones (in Carrier and Wei, arXiv:cond-mat/0403409), while its gaps are usually too narrow, and its spin splittings have had only one test against measurement (Sakano et al., arXiv:1205.3005)."}, "notes": ["The bands, and so the gap, were made self-consistent with spin–orbit coupling, with no atom moved.", "Coordinates of k are in the reciprocal axes of the conventional cell.", "The remaining notes are on the crystal's structure and ground state.", "The gap in r²SCAN is typically 20 to 30% too narrow, by our tests."], "structure": {"cell": {"a": 9.262, "c": 5.913}, "sites": [["Ta", "8g", 0.0965, 0.199, 0.2546], ["Co", "2a", 0, 0, 0], ["Co", "8g", 0.1081, 0.7133, 0.4781], ["Sb", "2c", 0, 0.5, 0.25], ["Sb", "8g", 0.0913, 0.2177, 0.7556]], "relaxed_in": "r²SCAN", "starting_structure": "a calculated one from the Open Quantum Materials Database"}, "values": {"r²SCAN_gap_without_the_coupling_eV": 1.24, "r²SCAN_gap_with_the_coupling_eV": 1.2, "valence_top_at": "near k = (0.54, 0.04, 0.47)", "conduction_bottom_at": "near k = (0.56, 0.4, 0)", "valence_spin_splitting_meV": 11, "valence_spin_splitting_coefficient_α_eV_Å": 0.15, "conduction_spin_splitting_meV": 22, "conduction_spin_splitting_coefficient_α_eV_Å": 0.2}, "ground_state": {"method": "r²SCAN", "program": "dft", "energy_above_hull_meV_per_atom": 0, "magnetic_order": "none"}, "notes_on_the_results": {"notes": ["Without the coupling, neither edge is a threefold level that lies clear of the other bands, so no split-off energy is given.", "Spins at the valence edge: the band's two branches lie 11 meV apart. The edge lies 0.053 Å⁻¹ from the zone-boundary point k = (0.5, 0, 0.5), where time reversal makes them meet, and 2.5 meV higher than the band there. Near that point they part by 2αk, with a linear coefficient α of 0.15 eV Å roughly along [0 0 1], 0.07 along [3 −1 1], and next to nothing at right angles to both. The spins mix Rashba's pattern with a radial one. Their component along any one axis makes up at most 85% of their squared length, with each direction of k weighted by its splitting squared. The points that are equivalent to it, or nearly, have other axes, and over them all the share is 36%. Rashba's pattern makes up 52% of the spins' squared length, with the same weights.", "Spins at the conduction edge: the band's two branches lie 22 meV apart. The edge lies 0.082 Å⁻¹ from the zone-boundary point k = (0.5, 0.5, 0), where time reversal makes them meet, and 5.4 meV lower than the band there. Near that point they part by 2αk, with a linear coefficient α of 0.20 eV Å roughly along [3 −1 0], 0.07 along [0 0 1], and next to nothing at right angles to both. The spins mix Rashba's pattern with a radial one. Their component along any one axis makes up at most 89% of their squared length, with each direction of k weighted by its splitting squared. The points that are equivalent to it, or nearly, have other axes, and over them all the share is 45%. Rashba's pattern makes up 37% of the spins' squared length, with the same weights."]}, "run_times": {"this_property": ["r²SCAN+SOC single point with band energies (14 atoms, 45 k-points, with a search for the band edges over many further k-points): 53 s on 16 vCPUs (AMD EPYC)."]}}